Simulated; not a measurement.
{"formula": "YTl", "space_group": "Pm-3m", "property": "plasma frequency and Fermi velocity", "method": {"name": "r²SCAN", "program": "The DFT code and BoltzTraP2 26.3.1", "known_error": "In our tests on 28 metals, its plasma frequencies missed the measured ones by 13% in the median and were mostly too high, most of all in the magnets Fe and FeSn, at 1.7 and 2.6 times the measured."}, "notes": ["BoltzTraP2 interpolated the bands from 140 irreducible k-points. The sums over the Fermi surface are at 300 K, without spin–orbit coupling. The plasma frequency is Drude's, unscreened. All electrons are taken to have one mean free path λ, which isn't calculated. Correlations that make electrons heavier are left out.", "The remaining notes are on the crystal's structure and ground state.", "A real form can lie above another if it is made at high pressure or temperature. DFT can also misrank two forms, as r²SCAN puts rutile above anatase, and hcp Co above bcc."], "values": {"plasma_frequency_eV": 4.35, "rms_fermi_velocity_1e5_m_per_s": 5.4, "resistivity_times_mean_free_path_1e-16_ohm_m2": 18.7}, "structure": {"cell": {"a": 3.782}, "sites": [["Y", "1a", 0, 0, 0], ["Tl", "1b", 0.5, 0.5, 0.5]], "relaxed_in": "r²SCAN", "starting_structure": "a measured one from the Crystallography Open Database"}, "ground_state": {"method": "r²SCAN", "program": "dft", "energy_above_hull_meV_per_atom": 30, "magnetic_order": "none"}, "notes_on_the_results": {"notes": ["On their own k-mesh, these sums have 0.67 states per eV and atom at the Fermi level.", "The remaining notes are on the crystal's structure and ground state.", "The crystal lies 30 meV per atom above another structure of this formula, one built by analogy with a form of YAl, in space group Cmcm."]}, "run_times": {"this_property": ["r²SCAN single point with band energies, 3 runs (2 atoms, 864 k-points): from 5 s (bands at 60 k-points) to 8 s (bands at 320 k-points) on 4 vCPUs (AMD EPYC), summing to 19 s.", "BoltzTraP2, band interpolation and Boltzmann transport, 2 runs (2 atoms, 3 bands): 8 s (60 irreducible k-points) and 9 s (140 irreducible k-points) on 4 vCPUs (AMD EPYC).", "Together these used 2.4 vCPU-minutes."]}}